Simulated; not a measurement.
{"formula": "CaPbTi2O6", "space_group": "Amm2", "property": "refractive index and optical absorption", "method": {"name": "r²SCAN by independent particles, moved to HSE06's gap, without excitons, local fields, phonons or spin–orbit coupling", "program": "dft", "known_error": "In our tests on 54 crystals with direct gaps over 1.2 eV, it missed the refractive index measured below the gap by 3% on average, while Abbe numbers were about a quarter too high, and absorption near the edge was often only half the measured."}, "notes": ["If p, d or f levels of Pb form a band edge, spin–orbit coupling mixes them, which can brighten a weak or forbidden transition, though not one that parity forbids, and can shrink the spread between polarisations.", "The onsets share the error of HSE06's gap. In our tests on 25 oxides of early transition metals to which it gave 2 to 4 eV, HSE06 missed the measured gap, mostly an edge of absorption, by 0.4 eV on average, and was usually too wide.", "Coordinates of k are in the reciprocal axes of the conventional cell.", "The remaining notes are on the crystal's structure and ground state.", "The gap in r²SCAN is typically 20 to 30% too narrow, by our tests."], "values": {"refractive_index_at_long_wavelengths": 2.21, "electronic_permittivity": 4.87, "refractive_index_at_589_nm": 2.28, "refractive_index_at_589_nm_by_polarisation": {"along a": 2.27, "along b": 2.28, "along c": 2.28}, "birefringence_at_long_wavelengths": 0.017, "birefringence_at_589_nm": 0.011, "abbe_number": 24, "onset_of_direct_absorption_at_1_per_μm_eV": 4.07, "onset_above_band_gap_eV": 0.36, "onset_of_direct_absorption_at_10_per_μm_eV": 4.55, "direct_absorption_at_589_nm_per_μm": 0, "efficiency_of_an_ideal_solar_cell_0.5_μm_thick_by_direct_absorption_percent": 0.1}, "structure": {"cell": {"a": 3.752, "b": 7.552, "c": 8.99}, "sites": [["Ca", "2a", 0, 0, 0], ["Pb", "2a", 0, 0, 0.477], ["Ti", "4e", 0.5, 0.2453, 0.7131], ["O", "2b", 0.5, 0, 0.1842], ["O", "2b", 0.5, 0, 0.6359], ["O", "4d", 0, 0.2459, 0.6549], ["O", "4e", 0.5, 0.204, 0.9052]], "relaxed_in": "r²SCAN", "starting_structure": "a calculated one from the Materials Project"}, "ground_state": {"method": "r²SCAN", "program": "dft", "energy_above_hull_meV_per_atom": 13, "magnetic_order": "none"}, "notes_on_the_results": {"notes": ["Every transition is moved up by 0.97 eV, which makes the least direct gap 3.71 eV, as in HSE06. That is also its band gap.", "The transition across r²SCAN's least direct gap, at the zone-boundary point k = (0, 0, 1), is forbidden or nearly so: its Kane energy 2|p|²/m is under 0.01 eV. The first transition at that point whose mean Kane energy is 1 eV or more lies 0.80 eV higher.", "Direct absorption that is under 1 per μm, but can still matter in a thick piece, begins at the least direct gap of 3.71 eV.", "Some polarisation reaches 1 per μm at 3.95 eV, and at 4.48 eV all of them do, a spread of 0.53 eV. By axis, it is first reached at 3.95 eV along a, 4.02 eV along b and 4.48 eV along c.", "Up to 11 eV, the mean ε₂, smoothed by 0.1 eV, has peaks of 7.2 at 6.3 eV and 8.3 at 8.0 eV."]}, "run_times": {"this_property": ["HSE06 single point with band energies (10 atoms, 90 k-points, bands at 5 k-points): 12 s on 16 vCPUs (AMD EPYC).", "r²SCAN single point with independent-particle optics, 2 runs (10 atoms, 128 k-points): 18 s (1 k-point for the optics, 31 empty bands) and 77 s (44 empty bands, k·p interpolation between the k-points) on 4 vCPUs.", "Together these used 9.5 vCPU-minutes."]}}